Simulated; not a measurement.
{"formula": "Nb4AuC2Se", "space_group": "P-6m2", "property": "plasma frequency and Fermi velocity", "method": {"name": "r²SCAN", "program": "The DFT code and BoltzTraP2 26.3.1", "known_error": "In our tests on 28 metals, its plasma frequencies missed the measured ones by 13% in the median and were mostly too high, most of all in the magnets Fe and FeSn, at 1.7 and 2.6 times the measured."}, "notes": ["BoltzTraP2 interpolated the bands from 400 irreducible k-points. The sums over the Fermi surface are at 300 K, without spin–orbit coupling. The plasma frequency is Drude's, unscreened. All electrons are taken to have one mean free path λ, which isn't calculated. Correlations that make electrons heavier are left out."], "values": {"plasma_frequency_eV": 3.44, "rms_fermi_velocity_1e5_m_per_s": 3.72, "resistivity_times_mean_free_path_1e-16_ohm_m2": 18.0, "lowest_plasma_frequency_eV": 2.44, "highest_plasma_frequency_eV": 3.85, "resistivity_times_mean_free_path_along_best_axis_1e-16_ohm_m2": 14.4, "resistivity_times_mean_free_path_along_worst_axis_1e-16_ohm_m2": 36.4}, "structure": {"cell": {"a": 3.288, "c": 12.697}, "sites": [["Nb", "2g", 0, 0, 0.3487], ["Nb", "2h", "1/3", "2/3", 0.1724], ["Au", "1a", 0, 0, 0], ["C", "2i", "2/3", "1/3", 0.2576], ["Se", "1d", "1/3", "2/3", 0.5]], "relaxed_in": "r²SCAN", "starting_structure": "a calculated one from the Open Quantum Materials Database"}, "ground_state": {"method": "r²SCAN", "program": "dft", "energy_above_hull_meV_per_atom": 39, "magnetic_order": "none"}, "notes_on_the_results": {"notes": ["The plasma frequency is 3.85 eV in the ab plane and 2.44 along c, with a root mean square of 3.44. On their own k-mesh, these sums have 0.49 states per eV and atom at the Fermi level.", "The resistivity times λ is 14.4 × 10⁻¹⁶ Ω m² in the ab plane and 36.4 along c, with a harmonic mean of 18.0."]}, "run_times": {"this_property": ["r²SCAN single point with band energies, 2 runs (8 atoms, 432 k-points): 19 s (bands at 72 k-points) and 29 s (bands at 176 k-points) on 4 vCPUs (Intel Xeon).", "r²SCAN single point with band energies, 3 runs (8 atoms, 432 k-points): from 11 s (bands at 400 k-points) to 17 s (bands at 320 k-points) on 16 vCPUs (AMD EPYC), summing to 43 s.", "BoltzTraP2, band interpolation and Boltzmann transport, 3 runs (8 atoms, 6 bands): from 5 s (176 irreducible k-points) to 6 s (400 irreducible k-points) on 4 vCPUs (AMD EPYC), summing to 17 s.", "Together these used 16 vCPU-minutes."]}}